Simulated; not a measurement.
{"formula": "Co4B6O13", "space_group": "I-43m", "property": "band gap", "method": {"name": "HSE06, without phonons or spin–orbit coupling", "program": "dft", "known_error": "In our tests on 44 magnetic insulators of 3d metals, HSE06 missed the measured gap, mostly an edge of absorption, by 0.7 eV on average, and was usually too wide."}, "notes": ["HSE06's band edges were sought on its k-mesh, at points where the ground state's bands lie at or near their edges, and where its own levels pointed to a narrower gap. So a place that symmetry doesn't fix is usually taken from those bands, and is only rough.", "Excitations within a partly filled d shell can absorb light far below this gap.", "Coordinates of k are in the reciprocal axes of the conventional cell.", "The remaining notes are on the crystal's structure and ground state.", "r²SCAN+U can choose the wrong magnetic order, or give one to a crystal that really has none."], "structure": {"cell": {"a": 7.488}, "sites": [["Co", "8c", 0.1536, 0.1536, 0.1536], ["B", "12d", 0.25, 0.5, 0], ["O", "2a", 0, 0, 0], ["O", "24g", 0.1408, 0.1408, 0.4171]], "relaxed_in": "r²SCAN+U (U = 2.3 eV on Co)", "starting_structure": "a measured one from the Crystallography Open Database"}, "values": {"band_gap_eV": 4.77, "gap_type": "indirect", "valence_top_at": "near k = (0.46, 0.08, 0.06)", "conduction_bottom_at": "Γ", "least_direct_gap_eV": 4.83, "least_direct_gap_at": "Γ", "sizes_of_the_largest_moments_within_atomic_spheres_μB": {"Co": 2.53}}, "ground_state": {"method": "r²SCAN+U", "program": "dft", "energy_above_hull_meV_per_atom": 0, "band_gap_eV": 3.64, "magnetic_order": "antiferromagnetic"}, "run_times": {"this_property": ["HSE06 single point with band energies (23 atoms, 3×3×3 k-mesh, bands at 4 k-points, spin-polarised): 96 s on 16 vCPUs (AMD EPYC)."]}}